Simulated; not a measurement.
{"fragment": "SiHBr2", "formula": "SiHBr2", "face": "tetragonal MoSi₂(112)", "about": "Part of a network of reactions for the thermal atomic layer deposition of MoSi2 on itself. The slab was cut from the crystal at rev-vdW-DF2's lattice (a = 3.215, c = 7.867 Å), and is 8.3 Å thick, with its lowest 57% of atoms held and Si outermost. In rev-vdW-DF2 it had the lowest surface energy of 19 endings of 9 low-index faces that aren't polar, each in its smallest cell, at chemical potentials midway between those of the film's equilibria with its two neighbouring solids. In rev-vdW-DF2's tests of this slab with Cl, CO and an adatom, a finer k-mesh than the energies' moved an energy of adsorption by up to 0.02 eV (1.8%), a wider cell (where the site was the same) by 0.03 eV (2.3%), and more held layers by 0.09 eV (7.4%), where the percentages are of those energies' mean size. Its outer atoms shift off their symmetric places, in patterns that lie within 0.02 eV a cell of one another. The film is taken to be this form of the crystal, though it may grow in another, or be amorphous.", "method": "Plane-wave PAW DFT. rev-vdW-DF2 made the structures and vibrations, from starts that learned potentials proposed, and r²SCAN+rVV10, optB88-vdW and RPBE are single points on those structures. optB88-vdW is close kin to rev-vdW-DF2, so their agreement shows little, and RPBE has no dispersion, so it binds large fragments too weakly. A star marks what is adsorbed. Each fragment is alone in its cell on a clean face, where a film that grows is crowded and rough. Energies are electronic, with no zero-point energy unless they say so. The slab is Mo24Si60, with its lowest 48 atoms held, in a cell of 1.24 nm² by 25 Å, with a dipole correction. Its k-mesh is 2×2 shifted for structures and 3×3 for energies, which are extrapolated from a Gaussian smearing of 0.2 eV. Each energy had a search for lower electronic states. rev-vdW-DF2's also tested for a magnet, and the other methods have spin only where it found one. Free molecules and solids were relaxed in rev-vdW-DF2 too, in cells and meshes of their own, and each method has one cutoff for them and the slab. Atoms count as bonded within 1.22 times the sum of their covalent radii plus 0.1 Å, and hollows of different stacking aren't told apart. Wavenumbers are with the slab held still, so by the reduced mass the stretch of a bond to one of its atoms is too low, by up to about half where that atom is much the lighter.", "search": "The learned potential PET-MAD relaxed 112 starts, which were made by docking it at random sites. It then tried 64 changes to the lowest. Another learned potential relaxed 144 more starts. DFT relaxed 5 of the proposed structures.", "known_errors": ["Against 9 binding energies of H, O and small molecules on Ru, Rh and Ir, derived from measurements, the mean absolute error was 0.33 eV (29% of the mean size) in rev-vdW-DF2, 0.49 (43%) in r²SCAN+rVV10, 0.33 (29%) in optB88-vdW and 0.29 (25%) in RPBE. In rev-vdW-DF2, all of them were too strong. RPBE's error is mostly that of NH₃ and two alkanes, which it binds too weakly or not at all. In rev-vdW-DF2, 7 differences between them of over 0.2 eV (0.61 on average) were 25% off, and 100% had the right sign. So rev-vdW-DF2 missed our pass mark (0.2 eV and 25%, with differences under 50% off and 85% right in sign). Trends between faces are barely tested. No measured case had a halogen, a precursor or a large ligand, or was on Mo or a compound.", "A random 75 early fragments were searched again, about three times as hard and from another seed. In rev-vdW-DF2 that found a state over 0.1 eV lower (3% of a mean formation energy) in 6 of them, by at most 0.8 eV. The larger ones among them had had about 50 to 65 starts on PET-MAD, where later ones have 112."], "first_starts_that_became_something_else_on_PET-MAD": {"SiHBr* + Br*": 35, "SiBr2* + H*": 2, "SiH* + 2 Br*": 2, "SiBr* + Br* + H*": 1}, "formation_energy_eV": {"reaction": "2 HBr(g) + SiH4(g) → SiHBr2* + 2.5 H2(g)", "rev-vdW-DF2": -2.67, "r²SCAN+rVV10": -2.8, "optB88-vdW": -2.78, "RPBE": -1.9, "range": "0.90 eV, 35% of their mean size (0.13 eV without RPBE)", "signs": "agree"}, "in_rev-vdW-DF2": {"bonded": "Si to 1 Si", "bonds_to_the_slab_Å": {"Si2–Si(s)": [2.34]}, "own_bonds_Å": {"Br1–Si2": 2.25, "Si2–H3": 1.49, "Si2–Br4": 2.25}, "bader_charge_e": -0.21, "bader_charges_e": {"Br1": -0.66, "Si2": 1.73, "H3": -0.62, "Br4": -0.66}, "work_function_eV": {"clean": 4.58, "with_it": 4.86}, "largest_move_of_a_slab_atom_Å": 0.09, "wavenumbers_cm-1": "13 20 21 63 68 125 276 384 412 660 701 2133", "poses_and_their_eV_above_it_on_the_structures_mesh": [["Si to 1 Si", 0.0], ["Si to 1 Si", 0.02]], "structure_Å": "Br1 0.00 0.00 3.06; Si2 -2.15 0.21 2.43; H3 -2.92 -0.78 3.24; Br4 -2.90 2.25 3.00; Si(s) -2.21 0.03 0.09"}, "run_times": ["a search for a fragment's poses with the learned potential PET-MAD (88 atoms): 452 s on 16 vCPUs (AMD EPYC).", "relaxations with a learned potential, and not DFT (88 atoms): 16 s on one shared H100.", "rev-vdW-DF2 relaxation of a slab, 6 runs (84 to 88 atoms): 23 to 148 s each on 16 vCPUs (AMD EPYC).", "rev-vdW-DF2 single point on a slab, with a search for lower electronic states, 3 runs (84 to 88 atoms): 16 to 313 s each on 16 vCPUs (AMD EPYC).", "r²SCAN+rVV10 single point on a slab, with a search for lower electronic states, 2 runs (84 to 88 atoms): 92 to 125 s each on 16 vCPUs (AMD EPYC).", "optB88-vdW single point on a slab, with a search for lower electronic states, 2 runs (84 to 88 atoms): 29 to 57 s each on 16 vCPUs (AMD EPYC).", "RPBE single point on a slab, with a search for lower electronic states, 2 runs (84 to 88 atoms): 41 to 44 s each on 16 vCPUs (AMD EPYC).", "rev-vdW-DF2 force constants of an adsorbate by finite differences in the DFT code (88 atoms): 239 s on 16 vCPUs (AMD EPYC)."]}